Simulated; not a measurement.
{"formula": "La5Ta2O12", "space_group": "C2/m", "property": "a calculation that gave no result", "of": {"calculation": "a fit to the energies of spin orders", "settings": {"transition": "Néel"}}, "method": {"name": "a fit to the energies of spin orders, for the crystal as relaxed in r²SCAN", "program": "The DFT code for the ground state"}, "notes": ["The remaining notes are on the crystal's structure and ground state.", "r²SCAN can choose the wrong magnetic order, or give one to a crystal that really has none."], "caution": "The crystal's structure or ground state is in some doubt; see the notes after the results.", "structure": {"cell": {"a": 12.988, "b": 6.112, "c": 7.846, "beta": 107.43}, "sites": [["La", "2a", 0, 0, 0], ["La", "4i", 0.3072, 0, 0.1406], ["La", "4i", 0.3077, 0, 0.6685], ["Ta", "4h", 0, 0.2348, 0.5], ["O", "4i", 0.0014, 0, 0.6844], ["O", "4i", 0.499, 0, 0.6717], ["O", "8j", 0.156, 0.2494, 0.0788], ["O", "8j", 0.1576, 0.2606, 0.5777]], "relaxed_in": "r²SCAN", "starting_structure": "a calculated one from the Alexandria database"}, "ground_state": {"method": "r²SCAN", "program": "dft", "energy_above_hull_meV_per_atom": 38, "magnetic_order": "antiferromagnetic"}, "notes_on_the_results": {"notes": ["The calculation in r²SCAN gave no ordering temperature. The couplings were to be fitted to the energies of collinear orders. 15 runs were made, in cells of up to 38 atoms, of which 6 are left out, for moments that changed their sizes or directions. The k-meshes have 32 to 72 points. That leaves too few to fix the couplings, so there are no values. Spins that turn over or change size with their order don't follow a Heisenberg model.", "The remaining notes are on the crystal's structure and ground state.", "Where a spin is spread over several atoms, as here, the gap in r²SCAN was typically about half of HSE06's in our tests."]}, "run_times": {"this_calculation": ["r²SCAN single point, 21 runs (spin-polarised): from 16 s (19 atoms, 72 k-points) to 86 s (38 atoms, 36 k-points) on 16 vCPUs, summing to 15 min."]}}